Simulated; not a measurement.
{"formula": "K4Nb2O7", "space_group": "C2/m", "property": "band gap", "method": {"name": "HSE06, without phonons or spin–orbit coupling, but for the values that name the coupling", "program": "dft"}, "structure": {"cell": {"a": 10.902, "b": 6.399, "c": 7.361, "beta": 99.61}, "sites": [["K", "2a", 0, 0, 0], ["K", "2c", 0, 0, 0.5], ["K", "4i", 0.3145, 0, 0.3121], ["Nb", "4i", 0.3579, 0, 0.8], ["O", "2b", 0, 0.5, 0], ["O", "4i", 0.206, 0, 0.8724], ["O", "8j", 0.1256, 0.2691, 0.3379]], "relaxed_in": "r²SCAN", "starting_structure": "a calculated one, made by putting other elements into a structure from the Materials Project or the Crystallography Open Database and relaxing it with the learned potential PET-OMat"}, "values": {"band_gap_eV": 5.53, "gap_type": "direct", "valence_top_at": "Γ", "conduction_bottom_at": "Γ", "least_direct_gap_eV": 5.53, "band_gap_with_spin_orbit_eV": 5.53}, "ground_state": {"method": "r²SCAN", "program": "dft", "energy_above_hull_meV_per_atom": 53, "band_gap_eV": 4.61, "magnetic_order": "none"}, "notes_on_the_results": {"notes": ["Spin–orbit coupling doesn't change the gap in r²SCAN on this structure, and so is taken not to change HSE06's."], "on_the_method": {"known_error": "In our tests on 35 oxides of early transition metals to which it gave over 4 eV, HSE06's gap was always wider than the measured one, mostly an edge of absorption, by 1.0 eV on average."}}, "run_times": {"this_property": ["HSE06 single point with band energies (13 atoms, 3×3×3 k-mesh, bands at 5 k-points): 11 s on 16 vCPUs (AMD EPYC).", "r²SCAN+SOC single point with band energies (13 atoms, 36 k-points, with a search for the band edges over many further k-points): 16 s on 16 vCPUs (Intel Xeon).", "Together these used 7.2 vCPU-minutes.", "Of these, the runs added for a study of the band edges with spin–orbit coupling (methods run: r²SCAN+SOC) used 4.3 vCPU-minutes.", "A calculation may also rest on runs that weren't added for it."]}}